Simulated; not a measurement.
{"formula": "La4NiFe3O12", "space_group": "P-1", "property": "plasma frequency and Fermi velocity", "method": {"name": "r²SCAN+U (U = 2.4 eV on Ni and 2.5 eV on Fe)", "program": "The DFT code and BoltzTraP2 26.3.1", "known_error": "In our tests on 28 metals, its plasma frequencies missed the measured ones by 13% in the median and were mostly too high, most of all in the magnets Fe and FeSn, at 1.7 and 2.6 times the measured."}, "notes": ["BoltzTraP2 interpolated the bands from 1156 irreducible k-points. The sums over the Fermi surface are at 300 K, without spin–orbit coupling. The plasma frequency is Drude's, unscreened. All electrons are taken to have one mean free path λ, which isn't calculated. Correlations that make electrons heavier are left out.", "These figures depend on the U, and this method can leave a real Mott insulator metallic.", "These are the figures of the magnetic order that is given, and can change much with that order.", "The remaining notes are on the crystal's structure and ground state.", "r²SCAN+U can choose the wrong magnetic order, or give one to a crystal that really has none."], "caution": "The crystal's structure or ground state is in some doubt; see the notes after the results.", "values": {"plasma_frequency_eV": 0.95, "rms_fermi_velocity_1e5_m_per_s": 2.38, "resistivity_times_mean_free_path_1e-16_ohm_m2": 150, "lowest_plasma_frequency_eV": 0.85, "highest_plasma_frequency_eV": 1.05, "resistivity_times_mean_free_path_along_best_axis_1e-16_ohm_m2": 141, "resistivity_times_mean_free_path_along_worst_axis_1e-16_ohm_m2": 166, "spin_polarisation_of_current_percent": 100}, "structure": {"cell": {"a": 5.538, "b": 5.537, "c": 7.856, "alpha": 89.98, "beta": 89.73, "gamma": 90.06}, "sites": [["La", "2i", 0.0065, 0.4695, 0.248], ["La", "2i", 0.4951, 0.9717, 0.2476], ["Ni", "1a", 0, 0, 0], ["Fe", "1b", 0, 0, 0.5], ["Fe", "1e", 0.5, 0.5, 0], ["Fe", "1h", 0.5, 0.5, 0.5], ["O", "2i", 0.0723, 0.9872, 0.75], ["O", "2i", 0.2139, 0.7141, 0.4608], ["O", "2i", 0.2295, 0.7186, 0.0383], ["O", "2i", 0.2852, 0.2131, 0.4601], ["O", "2i", 0.2821, 0.2274, 0.0392], ["O", "2i", 0.4249, 0.4861, 0.7487]], "relaxed_in": "r²SCAN+U (U = 2.4 eV on Ni and 2.5 eV on Fe)", "starting_structure": "a calculated one from the Materials Project"}, "ground_state": {"method": "r²SCAN+U", "program": "dft", "energy_above_hull_meV_per_atom": 9, "magnetic_order": "ferrimagnetic"}, "notes_on_the_results": {"notes": ["The plasma frequency is 1.05 eV at 6° from the normal to the ac plane, 0.94 at 5° from a and 0.85 at 2° from the normal to the ab plane, with a root mean square of 0.95.", "The resistivity times λ is 141 × 10⁻¹⁶ Ω m² at 23° from the normal to the ac plane, 146 at 16° from the normal to the ab plane and 166 at 16° from a, with a harmonic mean of 150.", "The mean plasma frequency is 0.95 eV for the majority spin and 0.00 eV for the minority spin, which add in squares. In these sums the two spins have 0.07 and 0.00 states per eV and atom. With one relaxation time, the current's spin polarisation is 100%, in favour of the majority spin.", "The remaining notes are on the crystal's structure and ground state.", "The ground state's Fermi level lies about 1.0 eV below a gap of about 0.9 eV, with 1 hole between them for every 20 atoms.", "The crystal comes out as a metal with its U, which suits insulators: a U favours moments, and an order of charges or orbitals that would open a gap can be missed."]}, "run_times": {"this_property": ["r²SCAN+U single point with band energies, 7 runs (20 atoms, 378 k-points, spin-polarised): from 87 s (bands at 148 k-points) to 2.4 min (bands at 386 k-points) on 16 vCPUs (AMD EPYC), summing to 13 min.", "BoltzTraP2, band interpolation and Boltzmann transport, 3 runs (20 atoms): from 2 s (5 bands, 148 irreducible k-points) to 6 s (6 bands, 1,156 irreducible k-points) on 4 vCPUs (AMD EPYC), summing to 12 s.", "Together these used 3.4 vCPU-hours."]}}